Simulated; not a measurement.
{"formula": "Sr2NF", "space_group": "Fd-3m", "property": "surface energy and band edges", "of": {"face": "(2 1 0)", "termination": "Sr, with Sr2N2F2 at 0.13 Å beneath it as cut"}, "method": {"name": "r²SCAN on a slab, with HSE06 for the band edges that are marked so", "program": "dft", "known_error": "In our tests on ten faces, ionisation energies were on average 0.4 eV off in HSE06 and 0.8 in r²SCAN, and up to 1.1 and 1.7 too low (MgO), and seven faces' affinities 0.3 and 0.4 eV off on average, and up to 0.9 and 1.2; the surface energy is untested."}, "notes": ["Those differ slightly, which adds to the error of any difference between the runs, and can by itself fail a check.", "The band edges are the crystal's own, and leave out the face's states in the gap.", "The cut breaks 9.5 Sr–F (2.76 Å) and 9.5 Sr–N (2.57 Å) bonds per nm², for the two new faces together.", "The slab is bare and stoichiometric. A learned potential (PET-OMat) chose its cut and starting positions, from which r²SCAN relaxed it, with its middle held. A reconstruction may have been missed.", "The remaining notes are on the crystal's structure and ground state.", "The gap in r²SCAN is typically 20 to 30% too narrow, by our tests."], "caution": "Some of these results are doubtful; see the notes after them.", "structure": {"origin_choice": 2, "cell": {"a": 10.644}, "sites": [["Sr", "32e", 0.2411, 0.2411, 0.2411], ["N", "16c", 0, 0, 0], ["F", "16d", 0.5, 0.5, 0.5]], "relaxed_in": "r²SCAN", "starting_structure": "a calculated one from the Open Quantum Materials Database", "slab": {"atoms": 128, "thickness_A": 19.0, "surface_cell": {"a": 10.64, "b": 13.04, "gamma": 114.1}}}, "values": {"surface_energy_J_per_m2": 0.84, "ionisation_energy_eV": 2.43, "electron_affinity_eV": 0.68, "ionisation_energy_hse06_eV": 2.76, "electron_affinity_hse06_eV": 0.31, "gap_at_face_eV": 0.95, "filled_surface_states_above_valence_top_eV": 0.12, "empty_surface_states_below_conduction_bottom_eV": 0.67, "tensile_surface_stress_averaged_over_directions_N_per_m": 0.0, "outer_atoms_move_out_from_slab_middle_A": {"Sr": -0.07}}, "ground_state": {"method": "r²SCAN", "program": "dft", "energy_above_hull_meV_per_atom": 0, "magnetic_order": "none"}, "notes_on_the_results": {"notes": ["The lowest of the face's empty states lies only 1.36 eV under the vacuum level, and so may reach well outside the face.", "Another cut of this face gives 0.89 J/m²."]}, "run_times": {"this_property": ["The learned potential PET-OMat, first guess at the structure, which DFT may not use (16 atoms): 10 s on 4 vCPUs (AMD EPYC).", "The learned potential PET-OMat, screening and relaxations of candidate slabs, 4 runs (at most 128 atoms): from 45 s to 2.2 min (both of those: 1 face) on 16 vCPUs, summing to 6.6 min.", "r²SCAN relaxation in a fixed cell, 6 runs (cell with vacuum): from 15 s (32 atoms, 9 k-points, 4 steps) to 3.5 min (128 atoms, 9 k-points, 4 steps) on 16 vCPUs (AMD EPYC), summing to 9.3 min.", "r²SCAN single point, 9 runs: from 12 s (16 atoms, 45 k-points) to 44 s (48 atoms, 9 k-points, cell with vacuum) on 4 vCPUs (AMD EPYC), summing to 3.3 min.", "r²SCAN single point, 15 runs: from 32 s (80 atoms, 4 k-points, cell with vacuum) to 13 min (96 atoms, 40 k-points, cell with vacuum) on 16 vCPUs (AMD EPYC), summing to 40 min.", "r²SCAN single point (192 atoms, 20 k-points, cell with vacuum): 14 min on 32 vCPUs (AMD EPYC).", "r²SCAN single point with band energies, 3 runs (9 k-points, bands at 10 k-points, cell with vacuum): from 26 s (48 atoms) to 5.7 min (128 atoms) on 16 vCPUs (AMD EPYC), summing to 11 min.", "r²SCAN single point with band energies (16 atoms, 3×3×3 k-mesh, bands at 1 k-point): 7 s on 4 vCPUs (AMD EPYC).", "HSE06 single point with band energies (16 atoms, 3×3×3 k-mesh, bands at 2 k-points): 25 s on 16 vCPUs (AMD EPYC).", "HSE06 single point (32 atoms, 4 k-points, cell with vacuum): 4.1 min on 16 vCPUs (AMD EPYC).", "HSE06 single point, 2 runs (80 atoms, 4 k-points, cell with vacuum): 94 min to 1.7 h each on 32 vCPUs (AMD EPYC).", "r²SCAN single point, 2 runs (96 atoms, cell with vacuum): 5.8 min (6 k-points) and 45 min (40 k-points) on 16 vCPUs (AMD EPYC).", "Together these used 144 vCPU-hours.", "These runs were for 7 cuts of its faces together."]}}